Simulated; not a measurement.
{"formula": "Cs2MoS4", "space_group": "Pnma", "property": "band gap", "method": {"name": "HSE06, without phonons or spin–orbit coupling, but for the values that name the coupling", "program": "dft", "known_error": "In our tests on 150 semiconductors to which it gave 1 to 4 eV, HSE06 missed the measured gap by 0.3 eV on average, and was up to about 1 eV too narrow in ionic ones."}, "structure": {"cell": {"a": 10.013, "b": 7.2, "c": 12.705}, "sites": [["Cs", "4c", 0.0377, 0.25, 0.168], ["Cs", "4c", 0.3405, 0.25, 0.8962], ["Mo", "4c", 0.2507, 0.25, 0.5786], ["S", "4c", 0.209, 0.25, 0.4097], ["S", "4c", 0.467, 0.25, 0.6073], ["S", "8d", 0.1611, 0.0034, 0.6492]], "relaxed_in": "r²SCAN+rVV10", "starting_structure": "a measured one from the Crystallography Open Database"}, "values": {"band_gap_eV": 2.55, "gap_type": "direct", "valence_top_at": "Γ", "conduction_bottom_at": "Γ", "least_direct_gap_eV": 2.55, "band_gap_with_spin_orbit_eV": 2.55}, "ground_state": {"method": "r²SCAN+rVV10", "program": "dft", "energy_above_hull_meV_per_atom": 0, "band_gap_eV": 1.97, "magnetic_order": "none"}, "notes_on_the_results": {"notes": ["Spin–orbit coupling doesn't change the gap in r²SCAN on this structure, and so is taken not to change HSE06's."]}, "run_times": {"this_property": ["HSE06 single point with band energies (28 atoms, 8 k-points, bands at 4 k-points): 36 s on 32 vCPUs (AMD EPYC).", "r²SCAN single point (28 atoms, 12 k-points): 23 s on 4 vCPUs (AMD EPYC).", "r²SCAN single point (28 atoms, 54 k-points): 18 s on 16 vCPUs (AMD EPYC).", "r²SCAN single point with band energies, 2 runs (28 atoms, 12 k-points): 10 s (bands at 9 k-points) and 24 s (bands at 45 k-points) on 16 vCPUs (AMD EPYC).", "r²SCAN+SOC single point with band energies (28 atoms, 12 k-points, with a search for the band edges over many further k-points): 35 s on 16 vCPUs (AMD EPYC).", "Together these used 44 vCPU-minutes.", "Of these, the runs added for a study of the band edges with spin–orbit coupling (methods run: r²SCAN, r²SCAN+SOC) used 25 vCPU-minutes.", "A calculation may also rest on runs that weren't added for it."]}}